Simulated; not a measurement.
{"formula": "Mg3ReN4", "space_group": "Pmn2_1", "property": "magnetic ground state among collinear orders", "method": {"name": "r²SCAN", "program": "dft", "known_error": "On insulators without a U in our tests, it told rightly whether a magnet has a net moment or is an antiferromagnet in 124 of 135, missed measured ordered moments by 0.4 μB on average, and gave an order to 9 of 22 that really have none. Its competing phases and elements may have used any of our builds. Put on one zero, their energies agreed within 0.13 meV per atom in nine of ten, but about one magnetic run in fifty ended in another state."}, "notes": ["The moments are spins alone, and a site's is that within a sphere whose radius is about 0.4 of its atom's shortest bond.", "A label such as N1 counts that element's sites, in the structure's order.", "The values with spin–orbit coupling rest on a further run, with no atom moved and the spins started along c. All the others leave it out.", "The magnetic orders were compared without spin–orbit coupling, which is strong on Re, and can change which is lowest."], "caution": "Some of these results are doubtful; see the notes after them.", "values": {"magnetic_order": "ferromagnetic", "kind_of_order_is_decided_in_this_method": true, "net_moment_μB_per_formula_unit": 1.0, "magnetisation_T": 0.11, "site_moments_μB": {"Re": 0.37, "N1": 0.04, "N2": 0.04}, "with_spin_orbit": {"sizes_of_spin_moments_μB": {"Re": 0.36}, "net_spin_moment_μB_per_formula_unit": 0.97}, "without_it_on_the_same_k_points": {"sizes_of_spin_moments_μB": {"Re": 0.37}, "net_spin_moment_μB_per_formula_unit": 1.0}, "list_of_orders": [{"order": "parallel spins", "energy_meV_per_magnetic_atom": 0}, {"order": "spins opposed in all of the Re–Re pairs at 4.71 Å, all at 5.79 Å and none at 6.75 Å", "energy_meV_per_magnetic_atom": 9.0}, {"order": "spins opposed in half of the Re–Re pairs at 4.71 Å, none at 5.79 Å and none at 6.75 Å", "energy_meV_per_magnetic_atom": 9.7}, {"order": "spins opposed in half of the Re–Re pairs at 4.71 Å, all at 5.79 Å and none at 6.75 Å", "energy_meV_per_magnetic_atom": 10.1}]}, "structure": {"cell": {"a": 6.751, "b": 5.786, "c": 5.269}, "sites": [["Mg", "2a", 0, 0.1558, 0], ["Mg", "4b", 0.2475, 0.3343, 0.4983], ["Re", "2a", 0, 0.8303, 0.4915], ["N", "2a", 0, 0.1379, 0.5989], ["N", "2a", 0, 0.8176, 0.1393], ["N", "4b", 0.2313, 0.6835, 0.5984]], "relaxed_in": "r²SCAN", "starting_structure": "a calculated one from the Open Quantum Materials Database"}, "ground_state": {"method": "r²SCAN", "program": "dft", "energy_above_hull_meV_per_atom": 16}, "notes_on_the_results": {"notes": ["By their coarse meshes of k-points, the list's energies can be several meV off.", "This is the lowest state found from 11 collinear starts. The list's distances and energies, per Re, are from rougher runs with fewer k-points, on the structure relaxed from parallel spins. With the two compared states relaxed and with the full k-points, the best other state lies 7.5 meV per Re higher. The list leaves out further states, from +13.5 up.", "Calculated moments can open a gap as narrow as this crystal's in one that is really a metal, as r²SCAN's do in TaSe₂, though a real gap may also be wider."]}}